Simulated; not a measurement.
{"formula": "In6TeO12", "space_group": "R-3", "property": "point defect", "of": {"defect": "O vacancy", "site": ["O", "18f", 0.0221, 0.2207, 0.3962]}, "method": {"name": "DD-RSH-CAM supercell at one k-point, with the atoms held where r²SCAN left them after a search in PBEsol, and corrected for its size", "program": "VASP 6.6.1, with our DFT code for the band gap and the permittivities, and pydefect 0.10.1 for the correction", "known_error": "Seven anion vacancies' levels were 0.2 eV from measured ones on average."}, "notes": ["VASP then ran DD-RSH-CAM on three of the defect's structures and on the perfect cell, with the atoms held. Those are the states that were stable in r²SCAN or might become so, and the hybrid hasn't tested any other charge. The valence-band top is the perfect cell's highest level, moved by r²SCAN's step from its k-point to the true top, and the gap of 3.9 eV is DD-RSH-CAM's by our DFT code. These values leave out spin–orbit coupling, which hardly changes the ground state's gap. DD-RSH-CAM's share of exact exchange falls from 100% at short range to 23% at long range, which is the inverse of the crystal's electronic permittivity, and is half way between at 0.3 Å.", "In our tests on nine oxides of Zn, Cd or main-group metals, DD-RSH-CAM's gap was always wider than the measured one, by 0.7 eV on average. So this gap may be too wide, and levels may lie nearer one edge or both than is given.", "The remaining notes are on the crystal's structure and ground state.", "The gap of an oxide of Zn, Cd, In or tetravalent Sn in r²SCAN is often half the real one."], "caution": "Some of these results are doubtful; see the notes after them.", "values": {"host_band_gap_eV": 3.94, "stable_charges": [2, 0], "further_charges_may_be_stable": true, "transition_levels": [{"charges": "+2/0", "above_valence_band_eV": 3.59, "below_conduction_band_eV": 0.35}]}, "structure": {"cell": {"a": 9.479, "c": 9.016}, "sites": [["In", "18f", 0.0361, 0.2507, 0.6447], ["Te", "3a", 0, 0, 0], ["O", "18f", 0.0221, 0.2207, 0.3962], ["O", "18f", 0.0272, 0.1839, 0.8842]], "relaxed_in": "r²SCAN", "starting_structure": "a calculated one from the Materials Project"}, "ground_state": {"method": "r²SCAN", "program": "our DFT code", "energy_above_hull_meV_per_atom": 4, "magnetic_order": "none"}, "notes_on_the_results": {"notes": ["Charges from +2 to 0 were calculated, in a supercell of 76 atoms whose images lie 9.5 Å apart. There, at one mean-value k-point, away from Γ, VASP relaxed eight defect structures with PBEsol, and then, with r²SCAN, the best at each charge that the defect held. A relaxation stops, often at its first step in the second functional, once it is predicted to gain under 4 meV more in the first or 8 meV in the second, and that gain is counted. One that runs out of steps may have up to 50 meV left. The size correction (after Kumagai and Oba) uses a static permittivity of 14.0 to 15.0 by axis. Of two sites it is on the one that is lowest at a charge of +2, by 0.43 eV in PBEsol. Its other charges were started only there, and on another site its levels may differ.", "As the Fermi level rises through the gap, the defect's charge goes from +2 to 0. (+2/0) lies 3.59 eV above the valence-band top and 0.35 eV below the conduction-band bottom. It takes more than one electron at once, but there the charge +1 lies 0.01 eV higher, so near that a negative U isn't shown. No negative state was found to be stable in the gap.", "Counting from the valence-band top, the study from r²SCAN's energies, in HSE06's gap of 2.9 eV, has (+2/0) at 2.78 eV. That puts (+2/0) 0.09 eV below HSE06's conduction-band bottom.", "At a charge of +2, its 4 nearest In (at first 2.08 to 2.25 Å away) move about 0.2 Å outwards. At a charge of 0, its 4 nearest In (at first 2.08 to 2.25 Å away) move by up to 0.2 Å outwards and 0.2 Å inwards.", "No run was made at a negative charge, since the search stops where PBEsol shows no level of the defect's own for more electrons, so such a state isn't ruled out."]}, "run_times": {"this_property": ["Our DFT code, r²SCAN DFPT permittivity and Born charges with their ground state (19 atoms, 81 k-points, further k-points of its own for the field's response): 46 s on 16 vCPUs (AMD EPYC).", "Our DFT code, RPA@r²SCAN dielectric matrix at one q-point with its ground state (19 atoms, 4 k-points, 976 empty bands, 150 eV screening cutoff): 17 s on 16 vCPUs (AMD EPYC).", "Our DFT code, DD-RSH-CAM single point (19 atoms, 54 k-points): 69 s on 16 vCPUs (AMD EPYC).", "Our DFT code, DD-RSH-CAM's screened stand-in single point with band energies (19 atoms, 54 k-points, bands at 2 k-points): 1.7 min on 16 vCPUs (AMD EPYC).", "Our DFT code, HSE06 single point with band energies (19 atoms, 54 k-points, bands at 2 k-points): 71 s on 16 vCPUs (AMD EPYC).", "Our DFT code, r²SCAN single point with band energies (19 atoms, 100 k-points, bands at 4 k-points): 13 s on 4 vCPUs (AMD EPYC).", "Our DFT code, r²SCAN DFPT Γ-point phonons, permittivity and Born charges with their ground state (19 atoms, 81 k-points, further k-points of its own for the field's response): 58 s on 16 vCPUs (AMD EPYC).", "pydefect, finite-size charge corrections, 9 runs: 2 to 3 s each on 4 vCPUs, summing to 22 s.", "Its runs, timed or not, include those on the perfect crystal, and the semilocal search for the defect's structures."]}}